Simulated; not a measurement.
{"material": "amorphous Al₂O₃", "defect": "Cd in place of Al", "method": "These results are calculated by density functional theory, in the hybrid HSE06 unless a key names another functional. The film is modelled by 6 periodic cells, with no surface, which were chosen from 8 for a low energy and a wide gap. First the learned potential PET-MAD-S 1.6 quenched them from the melt at about 60 K/ps, with springs to keep hot anions from pairing. r²SCAN then aged each by keeping whichever of over 100 local disturbances lowered it, and r²SCAN+rVV10 relaxed it to zero stress. Plain r²SCAN then relaxed its atoms once more. Each site is a random Al atom of a cell. The film only relaxes about the defect, and isn't melted or annealed with it, so an impurity that was there during growth may be bonded otherwise. Our plane-wave PAW DFT code relaxed each charge at fixed volume and spin, first in r²SCAN (500 eV) from distorted starts and from the neighbouring charges' structures, and then in HSE06 (450 eV) from the best of those, at the k-point (¼, ¼, ¼), with Γ too for the band edges. Spin–orbit coupling and zero-point motion are left out. Charged cells have Kumagai and Oba's correction, and vertical levels that of Gake et al., both in our own code, with the film's dielectric constants from perturbation theory in r²SCAN, at Γ in one to three of its cells.", "known_error": "In our tests, mostly on vacancies, H and main-group guests in oxides and nitrides, a site's thermodynamic level in HSE06 moved by 0.05 eV in VASP at the same structures (root mean square), by 0.2 in a cell four times as large, and by 0.2 with 60% more starts, which moved a mean of six sites by 0.1. Most hardly moved, and a few by 1 eV or more. Those starts moved HSE06's vertical levels by 0.4 eV, and formation energies in both HSE06 and r²SCAN by 0.2, apart from two sites in Si₃N₄. Where we compared them, HSE06's gaps of such cells lay from about 1.5 eV under measured ones (SiO₂ and AlN) to about 1 over (Nb₂O₅), so whether a level near an edge is in a real film's gap isn't settled.", "check_against_measurements": "In HSE06, eleven vertical levels in amorphous oxides were 0.9 eV from measured absorption, photoemission and detrapping energies (root mean square), which misses our bar of 0.6, though an absorption also has the attraction that these leave out. The error in a change was 1.2 eV, against 2.1 for predicting none. HSE06's thermodynamic levels in two silicate glasses failed against redox potentials in melts: under 80% of pairs were in order, and changes were worse than predicting none. A melt compensates each charge and these cells don't, and the errors follow the defect's charge, by about 1 eV for each unit.", "definitions": "A level is the Fermi level at which two relaxed charges are equal in energy, whatever barrier lies between them. A vertical level keeps the atoms of its first charge, and has no attraction between electron and hole. Each method's edges are its own highest filled and lowest empty levels of the same cell with nothing added. They can be tail states, and they and the film's own traps can lie on the miscoordinated atoms that a fast quench leaves. U is the level at which a charge gains an electron less that at which it loses one. It is given only at sites where every carrier is on or beside the defect, and the spin on the Cd changes in both steps with no bond between anions made or broken, so its mean needn't be the difference of the mean levels. A carrier counts as spread if under about half of it lies in a sphere of 15 atoms' volume. So small a cell can't hold a shallow, hydrogen-like state. A state with no unpaired electron is spin-restricted. Each method has its own state of each charge, which is the lowest that it found, except that one with a spread carrier has to be 0.7 eV lower to count, and one with a carrier trapped elsewhere 0.5 eV. Charges that weren't tried can be lower, as the film itself can trap further carriers. A bond is any contact within 0.45 Å of the covalent radii's sum that no third atom bridges at over 80°. Formation energies have the Fermi level at the method's own valence edge, and exchange atoms with hcp Cd and fcc Al. They leave out what the glass itself gained, where undoing the defect shows a gain. If the Cd held all the change, its formal valence would be the charge plus 3. An atom's spin or share is that in its Voronoi cell.", "charges_tried": ["0", "−1"], "site": "5 of 6", "place_angstrom": [0.09, 2.44, 9.64], "bonds_of_the_Al_that_was_there_in_r2scan": "O at 1.74, O at 1.76, O at 1.79, O at 1.80 Å", "the_host_cells_atoms_by_number_of_bonds_in_r2scan": {"Al": {"4": 24, "5": 18, "6": 2}, "O": {"2": 4, "3": 58, "4": 4}}, "structure_before_relaxing_made_from_the_r2scan_host": {"lattice_angstrom": [[10.76, 0.053, -0.124], [0.053, 10.451, 0.085], [-0.123, 0.085, 10.452]], "positions_angstrom": {"Al1": [5.57, 2.21, 2.63], "Al2": [6.56, 7.58, 10.44], "Al3": [8.26, 2.24, 7.97], "Al4": [1.29, 0.27, 4.81], "Al5": [3.82, 8.8, 1.04], "Al6": [1.55, 2.89, 6.32], "Al7": [9.18, 9.46, 0.87], "Al8": [4.74, 8.93, 8.48], "Al9": [1.46, 7.59, 5.53], "Al10": [5.71, 5.03, 8.74], "Al11": [4.79, 2.95, 6.31], "Al12": [0.52, 2.79, 3.82], "Al13": [7.01, 4.79, 1.19], "Al14": [9.42, 7.19, 7.05], "Al15": [5.37, 8.27, 4.06], "Al16": [2.75, 3.85, 2.06], "Al17": [10.48, 10.25, 8.64], "Al18": [10.44, 5.08, 5.86], "Al19": [2.83, 6.94, 2.74], "Al20": [4.54, 10.47, 5.92], "Al21": [7.46, 10.22, 8.78], "Al22": [10.41, 4.63, 1.31], "Al23": [8.62, 9.51, 6.16], "Al24": [3.4, 6.16, 10.21], "Al25": [3.14, 4.82, 4.74], "Al26": [3.12, 3.59, 9.37], "Al27": [5.78, 2.25, 10.0], "Al28": [2.93, 1.21, 8.31], "Al29": [8.92, 5.18, 9.27], "Al30": [6.13, 7.31, 6.44], "Al31": [8.54, 0.95, 3.16], "Al32": [6.01, 5.14, 3.85], "Al33": [3.06, 6.56, 7.48], "Al34": [6.32, 10.14, 1.97], "Al35": [1.05, 0.19, 1.58], "Al36": [1.97, 8.87, 8.66], "Al37": [7.49, 4.44, 6.65], "Al38": [0.41, 7.01, 9.93], "Al39": [7.26, 1.35, 5.45], "Al40": [3.32, 0.72, 3.01], "Al41": [8.61, 3.69, 3.66], "Al42": [7.81, 7.52, 2.64], "Al43": [0.0, 8.19, 3.4], "O44": [5.49, 1.46, 5.67], "O45": [1.37, 1.04, 3.14], "O46": [6.76, 8.82, 3.2], "O47": [6.01, 1.39, 1.1], "O48": [0.59, 1.65, 5.54], "O49": [2.71, 6.13, 5.79], "O50": [1.42, 7.17, 3.69], "O51": [3.29, 5.27, 3.04], "O52": [8.05, 2.66, 6.27], "O53": [7.42, 4.56, 4.71], "O54": [8.45, 0.11, 4.7], "O55": [7.04, 1.45, 9.08], "O56": [8.14, 3.91, 8.41], "O57": [0.55, 8.76, 9.71], "O58": [2.18, 8.19, 7.05], "O59": [5.66, 6.67, 4.78], "O60": [8.12, 8.06, 0.96], "O61": [2.06, 6.72, 9.09], "O62": [5.58, 8.93, 0.88], "O63": [3.78, 5.03, 8.49], "O64": [10.69, 9.37, 1.88], "O65": [9.83, 6.63, 8.74], "O66": [9.94, 9.14, 7.24], "O67": [5.09, 0.41, 3.1], "O68": [5.96, 3.98, 10.24], "O69": [1.73, 2.61, 9.02], "O70": [7.2, 2.04, 3.66], "O71": [0.63, 9.15, 4.82], "O72": [3.06, 0.19, 4.79], "O73": [4.6, 7.49, 7.51], "O74": [3.69, 2.42, 2.53], "O75": [8.96, 9.92, 9.63], "O76": [0.31, 1.04, 0.32], "O77": [3.44, 9.02, 9.66], "O78": [9.87, 1.58, 8.32], "O79": [6.56, 5.89, 7.41], "O80": [1.49, 0.12, 8.21], "O81": [6.68, 6.2, 2.35], "O82": [2.82, 10.17, 1.64], "O83": [3.09, 4.43, 0.42], "O84": [3.17, 2.38, 6.88], "O85": [5.46, 9.03, 5.64], "O86": [3.96, 8.22, 3.06], "O87": [7.87, 7.94, 6.38], "O88": [8.11, 0.08, 1.75], "O89": [8.69, 4.37, 1.95], "O90": [10.12, 4.03, 10.1], "O91": [0.2, 6.18, 1.0], "O92": [7.58, 5.92, 10.23], "O93": [5.14, 6.53, 10.01], "O94": [4.21, 10.43, 7.67], "O95": [2.98, 7.2, 1.03], "O96": [8.94, 5.47, 6.64], "O97": [10.19, 4.22, 4.36], "O98": [4.72, 4.14, 5.0], "O99": [0.75, 4.2, 7.04], "O100": [7.59, 0.22, 7.0], "O101": [0.03, 6.78, 6.06], "O102": [9.26, 7.51, 3.5], "O103": [5.93, 3.94, 2.46], "O104": [5.82, 3.59, 7.51], "O105": [4.11, 2.1, 9.4], "O106": [0.99, 3.67, 2.22], "O107": [6.44, 8.82, 8.99], "O108": [2.01, 3.51, 4.68], "O109": [9.7, 2.19, 3.15], "Cd110": [0.09, 2.44, 9.64]}}, "gap_in_hse06_ev": 5.31, "gap_in_r2scan_ev": 4.22, "levels": [{"charges": "0/−1", "above_valence_edge_in_hse06_ev": 0.45, "below_conduction_edge_in_hse06_ev": 4.86, "above_valence_edge_in_r2scan_ev": -0.2, "notes_on_hse06": ["Here the spin changes on the atoms beside the Cd, and hardly on the Cd itself."]}], "vertical_levels": [{"from_charge": "0", "to_charge": "−1", "above_valence_edge_in_hse06_ev": 2.24, "below_conduction_edge_in_hse06_ev": 3.07}], "states_in_hse06": [{"charge": "0", "unpaired_electrons": 1, "carriers": "on or beside the defect", "lowest_of_the_charges_tried_at_fermi_levels": "below 0.45 eV", "formation_energy_in_r2scan_ev": 6.85, "bonds_of_the_added_Cd": "O at 2.06, O at 2.22, O at 2.23, O at 2.27, O at 2.29 Å", "atoms_with_most_spin": [{"atom": "O78", "spin": 0.71, "from_the_added_atom_angstrom": 2.3, "bonds": "Al at 1.83, Al at 1.91, Cd at 2.27 Å"}, {"atom": "O56", "spin": 0.14, "from_the_added_atom_angstrom": 2.2, "bonds": "Al at 1.74, Al at 1.80, Cd at 2.22 Å"}], "other_minima": [{"uncorrected_energy_over_this_in_hse06_ev": -0.46, "unpaired_electrons": 1, "carriers": "some trapped elsewhere in the film"}, {"uncorrected_energy_over_this_in_hse06_ev": -0.16, "unpaired_electrons": 1, "carriers": "some trapped elsewhere in the film"}, {"uncorrected_energy_over_this_in_hse06_ev": 0.47, "unpaired_electrons": 1}], "unpaired_electrons_tried_in_either_method": [1], "starts": {"HSE06": 4, "r²SCAN": 13}, "largest_force_ev_per_angstrom": 0.035, "relaxed_positions_of_atoms_that_moved_over_0.15_angstrom": {"Al3": [8.1, 2.22, 7.99], "Al9": [1.29, 7.59, 5.57], "Al10": [5.77, 5.17, 8.84], "Al14": [9.45, 7.38, 7.16], "Al17": [10.54, 10.25, 8.9], "Al18": [10.34, 4.97, 6.04], "Al22": [10.41, 4.91, 1.43], "Al26": [3.25, 3.56, 9.43], "Al29": [8.92, 5.27, 9.05], "Al37": [7.35, 4.5, 6.49], "Al38": [0.33, 6.85, 10.04], "Al43": [0.0, 7.67, 2.88], "O56": [8.6, 3.5, 9.04], "O58": [2.07, 8.06, 7.13], "O61": [2.01, 6.56, 9.18], "O65": [9.68, 6.88, 8.81], "O69": [1.92, 2.56, 9.04], "O76": [0.15, 0.68, 0.11], "O78": [9.72, 1.35, 8.03], "O90": [10.43, 4.96, 10.12], "O91": [0.18, 6.57, 1.42], "O92": [7.45, 5.88, 10.0], "O96": [8.9, 5.24, 7.1], "O99": [0.68, 4.01, 7.11], "O101": [-0.11, 6.66, 6.15], "O102": [9.26, 7.32, 3.42], "O104": [6.05, 3.58, 7.58], "O106": [0.97, 3.82, 2.27], "Cd110": [-0.07, 2.81, 9.54]}}, {"charge": "−1", "unpaired_electrons": 0, "lowest_of_the_charges_tried_at_fermi_levels": "above 0.45 eV", "formation_energy_in_r2scan_ev": 6.65, "correction_included_in_hse06_ev": -0.01, "bonds_of_the_added_Cd": "O at 2.12, O at 2.25, O at 2.28, O at 2.31, O at 2.54 Å", "unpaired_electrons_tried_in_either_method": [0], "starts": {"HSE06": 1, "r²SCAN": 11}, "largest_force_ev_per_angstrom": 0.028, "relaxed_positions_of_atoms_that_moved_over_0.15_angstrom": {"Al3": [8.38, 2.14, 8.02], "Al6": [0.78, 2.33, 7.25], "Al7": [9.41, 9.75, 0.71], "Al8": [4.72, 8.78, 8.54], "Al9": [1.29, 7.59, 5.56], "Al10": [5.72, 5.2, 8.79], "Al11": [4.78, 2.9, 6.48], "Al13": [6.99, 4.87, 1.06], "Al15": [5.48, 8.36, 3.95], "Al16": [2.64, 3.84, 2.31], "Al18": [10.3, 4.98, 5.98], "Al19": [2.99, 6.95, 2.86], "Al22": [10.37, 4.96, 1.38], "Al25": [3.04, 4.72, 4.84], "Al29": [8.93, 5.24, 8.98], "Al32": [5.77, 5.03, 4.01], "Al34": [6.41, 10.23, 1.87], "Al35": [1.03, 0.06, 1.71], "Al37": [7.31, 4.45, 6.53], "Al38": [0.27, 6.89, 9.99], "Al42": [7.9, 7.63, 2.39], "Al43": [0.02, 7.61, 2.83], "O46": [6.88, 8.87, 3.09], "O47": [6.13, 1.51, 1.05], "O49": [2.55, 5.99, 5.89], "O51": [3.52, 5.31, 3.18], "O56": [8.63, 3.5, 9.05], "O58": [2.03, 8.01, 7.15], "O59": [5.67, 6.71, 4.62], "O60": [8.29, 8.25, 0.76], "O61": [1.98, 6.63, 9.22], "O65": [9.68, 6.88, 8.72], "O69": [1.72, 2.51, 8.9], "O71": [0.78, 9.17, 4.97], "O75": [8.93, 10.07, 9.43], "O76": [-0.04, 0.66, 0.49], "O78": [10.08, 1.48, 7.9], "O79": [6.42, 5.88, 7.24], "O81": [6.7, 6.51, 1.7], "O84": [3.23, 2.23, 6.9], "O90": [10.4, 5.0, 10.07], "O91": [0.2, 6.59, 1.36], "O92": [7.44, 5.87, 9.84], "O93": [5.04, 6.63, 9.9], "O94": [4.31, 10.32, 7.7], "O96": [8.85, 5.27, 7.04], "O98": [4.67, 4.12, 5.18], "O99": [0.59, 4.01, 7.06], "O101": [-0.14, 6.66, 6.05], "O102": [9.26, 7.22, 3.32], "O103": [6.0, 4.09, 2.49], "O106": [0.82, 3.74, 2.05], "O108": [2.05, 3.55, 4.13], "Cd110": [-0.17, 2.71, 10.16]}}]}